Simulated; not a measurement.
{"formula": "Cr3PdN", "space_group": "P-4m2", "property": "dilute substitutional solute", "of": {"solute": "Mg"}, "method": {"name": "r²SCAN supercell, relaxed in a fixed cell and corrected for its strain", "program": "dft", "known_error": "In pure non-magnetic metals, plain r²SCAN missed 22 measured heats of solution by 0.13 eV on average and up to 0.5, 32 changes of volume by 0.6 Å³ and up to 3.8, with transition metals' the worst, and 18 bindings with a vacancy by 0.07 eV and up to 0.2, and all three heats at saturation were 0.3 to 0.7 eV too high; no compound was checked; no magnet was checked in this functional."}, "notes": ["One atom of Mg took the place of one of Cr or Pd or N in an antiferromagnetic supercell of 80 atoms that repeats every 11.2 Å, and the atoms were relaxed in the fixed cell. Each of four unlike sites was calculated.", "An element's sites are numbered in the order in which the structure lists them.", "The remaining notes are on the crystal's structure and ground state.", "A non-collinear magnetic order, of which none was calculated, may be lower.", "r²SCAN can give a metal moments that are too large, or that the real one lacks, and can choose the wrong order.", "r²SCAN's large moments on Cr made several metals' volumes over 5% too large in our tests.", "r²SCAN puts the magnetic metals Cr, Fe and Co too low in energy beside many of their compounds, so this crystal's energy above the hull may be too high."], "caution": "Some of these results are doubtful; see the notes after them.", "structure": {"cell": {"a": 3.943, "c": 4.037}, "sites": [["Cr", "1a", 0, 0, 0], ["Cr", "2g", 0, 0.5, 0.4733], ["Pd", "1b", 0.5, 0.5, 0], ["N", "1d", 0, 0, 0.5]], "relaxed_in": "r²SCAN", "starting_structure": "a calculated one from the Materials Project"}, "values": {"replaces": "Cr", "site": ["Cr", "2g", 0, 0.5, 0.4733], "heat_of_solution_from_its_element_eV": -0.31, "chemical_potential_of_the_replaced_atom_for_that_heat_from_its_element_eV": 0.0, "heat_of_solution_at_saturation_eV": 0.87, "change_of_volume_Å3_per_solute_atom": 2.9}, "ground_state": {"method": "r²SCAN", "program": "dft", "energy_above_hull_meV_per_atom": 24, "magnetic_order": "antiferromagnetic"}, "notes_on_the_results": {"notes": ["Its heat of solution on Cr2 is −0.31 eV, counted from hcp Mg (space group P6_3/mmc), so dissolving it gives off heat. By these energies the host lies above a mixture of other phases, and so can't grow in equilibrium. The conditions that those would set stand in for its growth, with a chemical potential, counted from the element at 0 K, of 0.00 eV for Cr. The heat would be −0.31 eV on Cr1, 0.59 eV on Pd and 4.16 eV on N. At saturation the heat on Cr2 is 0.87 eV, with chemical potentials, counted from the elements at 0 K, of −1.18 eV for Mg and 0.00 eV for Cr, in equilibrium with elemental Cr, solid CrPd (structure by analogy) and solid Mg₂Pd₃ (structure by analogy). That heat depends on how stable solid CrPd and solid Mg₂Pd₃ really are, for which only a predicted structure was used. The higher the heat at saturation, the less dissolves. The host lies 24 meV per atom above its competing phases of other formulas, and is taken as level with them for the chemical potentials, which is a convention: setting them by the host and some of those phases could move a heat by many times that much.", "With the Mg on Cr2, relaxing moves the nearest atoms: 2 N by 0.07 Å outwards. The Mg ends 0.09 Å off the site, and as nearest neighbours has 2 N at 2.04 Å. By the cell's stress and the host's bulk modulus, each atom of Mg would swell the crystal by 2.9 Å³, or 23% of a mean atom's volume. The Mg itself has next to no moment. The cell has a net moment of 3.37 μB.", "On Cr1 the Mg would change the volume by +3.2 Å³, and has 2 N at 2.10 Å. On Pd it would change the volume by +5.1 Å³, and has 12 Cr at 2.76 to 2.94 Å. On N it would change the volume by +15.8 Å³, ends 2.18 Å off the site, and has 1 N at 2.17 Å, 3 Cr at 2.34 to 2.51 Å and 2 Pd at 2.42 Å.", "No site between the atoms was calculated. Each cell was relaxed again after the Mg had been pushed 0.3 Å off its place, so that no symmetry could hold it. That lowered the cell's energy by 4.20 eV for the lone Mg on N, and the results above are for that form. A lower form may still have been missed. Zero-point motion and the entropy of vibrations are left out.", "The remaining notes are on the crystal's structure and ground state.", "The crystal's relaxation began in space group Pm-3m with 5 atoms in the primitive cell, and didn't keep that symmetry."]}, "run_times": {"this_property": ["Choice of a supercell: 2 s on 16 vCPUs (AMD EPYC).", "r²SCAN single point, 7 runs (spin-polarised): from 8 s (10 atoms, 1,152 k-points) to 10 min (80 atoms, 144 k-points) on 16 vCPUs, summing to 29 min.", "r²SCAN single point (80 atoms, 144 k-points, spin-polarised): 5.4 min on 32 vCPUs (AMD EPYC).", "r²SCAN relaxation in a fixed cell, 13 runs (80 atoms, 16 k-points, spin-polarised): from 43 s (4 steps) to 11 min (16 steps) on 16 vCPUs, summing to 49 min.", "Together these used 24 vCPU-hours.", "Its runs, timed or not, include those on the perfect crystal, but not any shared ones behind its elements' energies and its competing phases."]}}